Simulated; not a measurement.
{"formula": "TlAuCl2F2", "space_group": "C2/c", "property": "band gap", "method": {"name": "HSE06, without phonons or spin–orbit coupling, but for the values that name the coupling", "program": "dft", "known_error": "In our tests on 150 semiconductors to which it gave 1 to 4 eV, HSE06 missed the measured gap by 0.3 eV on average, and was up to about 1 eV too narrow in ionic ones."}, "notes": ["The change that spin–orbit coupling makes to the gap is from HSE06 made self-consistent with it.", "In our tests on five halides of Tl or Pb, HSE06's gap with the coupling was 0.4 to 1.0 eV narrower than the measured one.", "Coordinates of k are in the reciprocal axes of the conventional cell."], "caution": "The crystal's structure or ground state is in some doubt; see the notes after the results.", "values": {"band_gap_eV": 2.49, "gap_type": "direct", "valence_top_at": "zone-boundary point k = (0.5, 0.5, −0.5)", "conduction_bottom_at": "zone-boundary point k = (0.5, 0.5, −0.5)", "least_direct_gap_eV": 2.49, "band_gap_with_spin_orbit_eV": 2.56, "least_direct_gap_with_spin_orbit_eV": 2.56}, "structure": {"cell": {"a": 11.908, "b": 4.825, "c": 9.818, "beta": 107.47}, "sites": [["Tl", "4e", 0, 0.2058, 0.25], ["Au", "4c", 0.25, 0.25, 0], ["Cl", "8f", 0.1842, 0.0962, 0.6165], ["F", "8f", 0.0888, 0.3104, 0.8833]], "relaxed_in": "r²SCAN+rVV10", "starting_structure": "a calculated one, made by putting other elements into a structure from the Materials Project or the Crystallography Open Database and relaxing it with the learned potential PET-OMat"}, "ground_state": {"method": "r²SCAN+rVV10", "program": "dft", "energy_above_hull_meV_per_atom": 92, "band_gap_eV": 1.58, "band_gap_with_spin_orbit_eV": 1.61, "magnetic_order": "none"}, "notes_on_the_results": {"notes": ["The remaining notes are on the crystal's structure and ground state.", "The crystal's relaxation moved far from the starting structure."]}, "run_times": {"this_property": ["HSE06 single point with band energies (12 atoms, 36 k-points, bands at 3 k-points): 22 s on 16 vCPUs (Intel Xeon).", "HSE06 single point (12 atoms, 16 k-points): 12 s on 16 vCPUs (Intel Xeon).", "HSE06+SOC single point (12 atoms, 16 k-points): 27 s on 16 vCPUs (AMD EPYC).", "Together these used 16 vCPU-minutes."]}}